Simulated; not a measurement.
{"formula": "Ba3AlSn3", "space_group": "C2/m", "property": "orbital make-up of the electronic states", "method": {"name": "r²SCAN, with Löwdin's projections of the states", "program": "our DFT code", "known_error": "In our tests on 61 crystals, our DFT code and VASP agreed within 0.05 eV on a centre and 1 point on a share nine times in ten, but another choice of orbitals often changes a share by 10 to 60% of itself, and typically moves a centre by 0.1 eV, or by 0.3 for an early metal's d and 0.7 for a metal's p."}, "notes": ["Our DFT code projects the states on free atoms' orbitals, made orthogonal by Löwdin's method, and our own script averages over energy, so counts and shares are approximate.", "A shell's centre is the mean energy of the middle 80% of its filled states, over all its element's atoms, and its marks are the means around their 10% and 90% points. Its count includes its share of the bonds, so a formally empty shell has one too.", "Energies are from the Fermi level, and states are counted down to −17 eV. A shell may have gaps between its marks, so its centre is a mean and needn't be a level. Weight in a distant band can pull a mark far out, and the centre too.", "Densities of states are of both spins, and are converged to about 5%, except beside narrow peaks and in dips. Those at the Fermi level are averaged over about 0.1 eV, so beside a steep edge they take in its tail.", "The rest of the states lies in shells that aren't named, such as most elements' outer s, or in no orbital, as between the atoms. Most metals' empty p shells aren't projected on, so their neighbours' counts and shares take in part of that weight.", "The empty d shell of Ba is projected on for the shares, and not for the counts.", "The d shell of Ba is wide enough to take in part of the neighbours' states, so its weight at the Fermi level can be too high.", "These states are calculated without spin–orbit coupling, which would split Ba 5p and Sn 5p."], "values": {"filled_shells": {"Ba 5p": {"electrons_per_atom": 6.0, "centre_eV": -14.17, "lower_mark_eV": -14.4, "upper_mark_eV": -14.0}, "Al 3p": {"electrons_per_atom": 2.3, "centre_eV": -3.09, "lower_mark_eV": -8.3, "upper_mark_eV": -0.9}, "Sn 5s": {"electrons_per_atom": 1.6, "centre_eV": -7.14, "lower_mark_eV": -8.6, "upper_mark_eV": -4.0}, "Sn 5p": {"electrons_per_atom": 3.5, "centre_eV": -1.9, "lower_mark_eV": -5.3, "upper_mark_eV": -0.7}}, "states_at_the_fermi_level_per_eV_per_atom": 0.28, "mean_states_per_eV_per_atom_in_ranges_from_the_fermi_level": {"−1.5 to 0 eV": 0.59, "−0.3 to 0 eV": 0.3, "0 to 0.3 eV": 0.3, "0 to 1.5 eV": 0.63}, "shares_at_the_fermi_level_percent": {"Ba 5d": 50, "Sn 5p": 29, "Al 3p": 8, "Sn 5s": 3, "the rest": 9}, "states_at_the_fermi_level_per_eV_per_atom_of_its_element": {"Ba 5d": 0.33, "Al 3p": 0.16, "Sn 5s": 0.02, "Sn 5p": 0.19}}, "structure": {"cell": {"a": 12.951, "b": 5.103, "c": 16.239, "beta": 110.1}, "sites": [["Ba", "4i", 0.0215, 0, 0.3901], ["Ba", "4i", 0.1021, 0, 0.9209], ["Ba", "4i", 0.2357, 0, 0.2313], ["Al", "4i", 0.2792, 0, 0.6062], ["Sn", "4i", 0.3275, 0, 0.4512], ["Sn", "4i", 0.3962, 0, 0.9224], ["Sn", "4i", 0.4668, 0, 0.7644]], "relaxed_in": "r²SCAN", "starting_structure": "a calculated one from the Alexandria database"}, "ground_state": {"method": "r²SCAN", "program": "our DFT code", "energy_above_hull_meV_per_atom": 29, "magnetic_order": "none"}, "notes_on_the_results": {"notes": ["Within 1.5 eV of the Fermi level the density of states, per eV and atom and averaged over about 0.1 eV, is highest (1.01) at −1.20 eV. It stays above half of that from −1.88 to −0.88 eV, which reaches beyond those 1.5 eV. Within 1.5 eV of the Fermi level it is lowest (0.26) at +0.05 eV."]}, "run_times": {"this_property": ["Our DFT code, r²SCAN single point with density of states, 2 runs (14 atoms, 8×8×8 k-mesh, 14×14×14 k-mesh for the density of states): 3.9 to 4.0 min each on 16 vCPUs (AMD EPYC).", "Of these, the runs added for the analysis of the shells (methods run: r²SCAN) used 65 vCPU-minutes.", "Of these, the runs added for the analysis of the Fermi level (methods run: r²SCAN) used 62 vCPU-minutes.", "A calculation may also rest on runs that weren't added for it."]}}